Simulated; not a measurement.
{"material": "amorphous Ga₈₅Si₁₅ oxide", "nominal_atomic_percent": {"Ga": 33.01, "O": 61.17, "Si": 5.83}, "how_its_cells_were_made": "The learned potential PET-MAD-S 1.6 cooled 6 melts of about 103 atoms (starting temperature 2900 to 3100 K) at 64 to 69 K/ps, with its pressure corrected to DFT's, to 45% of their starting temperature, and then to 300 K in a few ps. VASP, in r²SCAN+rVV10 without spin, then relaxed each glass's atoms and volume at 0 K. Springs kept the hot anions from pairing. So fast a quench leaves more disorder than a real glass has, and the composition may really crystallise or unmix.", "cell": "Number 2 of 6. One cell's values scatter about the glass's.", "atoms_in_the_cell": {"Ga": 34, "O": 63, "Si": 6}, "structure": {"method": "A learned potential's quench, last relaxed in r²SCAN+rVV10 by our DFT code.", "cubic_cell_side_angstrom": 10.623, "positions_angstrom": {"Ga": [[8.93, 1.87, 1.87], [0.72, 7.35, 2.88], [5.09, 4.74, 6.44], [0.69, 6.25, 7.77], [2.85, 6.53, 5.34], [8.97, 2.13, 5.04], [8.44, 4.69, 6.76], [9.82, 10.53, 7.26], [6.42, 2.88, 0.96], [6.32, 2.83, 3.81], [10.3, 4.69, 3.86], [9.55, 7.22, 10.47], [1.58, 10.13, 1.51], [5.64, 5.8, 3.45], [4.47, 7.05, 8.69], [6.9, 6.04, 0.41], [0.2, 0.78, 9.89], [7.65, 1.0, 9.63], [5.12, 3.82, 9.14], [6.64, 8.52, 9.05], [6.08, 1.64, 6.72], [0.42, 2.94, 7.41], [2.0, 4.29, 9.88], [3.59, 1.55, 2.78], [1.43, 8.92, 5.79], [2.32, 9.67, 8.64], [8.07, 7.22, 3.07], [1.85, 7.51, 0.03], [0.99, 2.72, 1.64], [3.1, 2.05, 8.07], [9.36, 3.97, 9.92], [4.25, 9.29, 2.07], [4.82, 0.43, 10.1], [7.39, 9.47, 1.59]], "O": [[4.69, 6.69, 5.75], [8.38, 7.89, 8.88], [0.44, 7.19, 9.31], [8.27, 2.64, 10.54], [5.87, 8.63, 2.06], [2.62, 8.53, 1.58], [9.46, 3.77, 8.05], [1.43, 5.53, 2.84], [3.38, 3.15, 9.57], [4.01, 5.81, 2.66], [1.79, 7.2, 6.71], [9.74, 6.5, 3.6], [3.98, 0.19, 1.03], [5.72, 4.36, 4.62], [6.59, 7.14, 4.29], [6.4, 10.04, 9.96], [6.75, 4.5, 7.31], [0.83, 4.11, 5.22], [3.06, 8.09, 9.3], [5.92, 4.46, 0.08], [3.14, 9.51, 6.04], [9.33, 0.19, 9.07], [7.57, 3.03, 2.44], [8.61, 5.59, 10.34], [7.28, 0.97, 7.82], [10.6, 9.79, 5.05], [7.04, 5.82, 2.23], [3.94, 10.39, 3.61], [8.41, 9.11, 3.34], [8.85, 9.12, 6.67], [5.67, 9.25, 5.28], [2.62, 5.78, 0.34], [10.0, 1.59, 6.45], [5.82, 7.16, 10.03], [4.68, 1.02, 5.75], [2.65, 3.58, 1.56], [3.65, 0.35, 8.65], [8.89, 4.02, 5.08], [10.22, 3.26, 2.71], [2.11, 2.47, 6.57], [0.92, 9.74, 7.48], [8.19, 7.86, 1.01], [0.22, 9.41, 2.55], [4.83, 2.89, 7.46], [1.35, 4.61, 8.15], [1.16, 1.85, 8.77], [1.89, 1.13, 2.26], [5.21, 2.32, 2.41], [0.33, 7.3, 1.09], [9.58, 6.34, 7.01], [1.33, 9.98, 10.27], [3.24, 4.75, 5.7], [7.29, 7.1, 6.57], [0.41, 3.84, 0.08], [9.32, 0.93, 3.6], [2.99, 2.71, 4.08], [5.81, 1.99, 10.03], [7.13, 1.9, 5.16], [7.82, 0.52, 1.1], [10.47, 1.33, 0.94], [1.92, 7.75, 4.27], [4.38, 5.33, 8.2], [5.45, 8.25, 7.63]], "Si": [[2.32, 3.46, 5.27], [5.97, 7.75, 5.83], [9.79, 9.96, 3.68], [4.34, 10.19, 5.21], [2.73, 5.16, 1.93], [8.61, 7.67, 7.26]]}}, "density": {"method": "The volume that VASP's r²SCAN+rVV10 gave after the learned potential's quench.", "known_error": "It was 4% from the measured density (root mean square) in 45 oxide glasses and dense films.", "g_per_cm3": 4.91}, "thermal_conductivity": {"method": "Calculated by the harmonic theory of Allen and Feldman, in r²SCAN+rVV10 without spin, by our plane-wave PAW DFT code. That relaxed the cell's atoms again at its volume, to 0.003 eV/Å, and found its force constants by perturbation theory, at 500 eV and Γ. They were interpolated to 4×4×4 wavevectors, with the long-ranged forces of the Born charges. A mode's diffusivity sums its couplings to the others by the heat flux, and we gave that sum's delta function a Gaussian's standard deviation of 1.1 meV, which is four spacings of the lower half of the modes. The modes have Bose–Einstein statistics, and the structure is frozen at every temperature. Anharmonicity, the long free paths of sound waves, any electrons' heat and a film's interfaces are left out.", "known_error": "It usually reads low, and it failed its check on films. For about 55 bulk oxide glasses at room temperature, it gave a median 0.8 of the measured value, and 0.65 to 1.1 for eight in ten. About a quarter of those were measured as diffusivities, which we multiplied by our own heat capacities. For 19 oxide and nitride films the median was 0.8 too, but that range was 0.5 to 1.6, and it predicted the changes between one laboratory's films no better than assuming none. In–Zn and In–Ga–Zn oxides read 0.45 to 0.75, and no oxide of Hf or Zr could be checked. Other temperatures are nearly unchecked, and the cold values can be much lower still, as Si₃N₄'s was at 100 K.", "at_300_k_w_per_m_k": 0.909, "along_x_y_and_z_at_300_k_w_per_m_k": [0.936, 0.864, 0.926], "by_temperature_w_per_m_k": {"100 K": 0.51, "150 K": 0.676, "200 K": 0.784, "250 K": 0.857, "300 K": 0.909, "400 K": 0.972, "500 K": 1.01, "600 K": 1.03}}, "dielectric_response": {"method": "Perturbation theory in r²SCAN+rVV10 by our DFT code, on a shifted 2×2×2 mesh, with the ions' part from the harmonic modes at Γ. One soft mode can dominate that part in a cell.", "known_error": "These weren't themselves checked against measurements. In 356 oxide cells both constants were a median 2% above those of a method in VASP, whose static constant erred by about 25% against measured oxides. That one was 1.6 to 1.8 times too high for five of nine films with much La or Zr, and only 0.4 to 0.6 of the four highest measured constants, those of Nb₂O₅, SrTa₂O₆, LaLuO₃ and a bismuth borate.", "electronic_dielectric_constant": 3.39, "static_dielectric_constant": 11.1, "mean_born_charges_e": {"Ga": 2.99, "O": -1.94, "Si": 3.41}}, "run_times": ["r²SCAN+rVV10 relaxation, perturbation theory with a field and Allen–Feldman sums in our DFT code (103 atoms): 569 s on 16 vCPUs (AMD EPYC)."]}